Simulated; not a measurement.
{"formula": "CoPdO4", "space_group": "P2_1/c", "property": "relaxed structure and formation energy", "method": {"name": "r²SCAN+U (U = 2.3 eV on Co)", "program": "dft", "known_error": "On oxides and halides with a U in our tests, it missed measured formation enthalpies by 0.03 eV per atom and volumes by 1% on average. Its competing phases and elements may have used any of our builds. Put on one zero, their energies agreed within 0.13 meV per atom in nine of ten, but about one magnetic run in fifty ended in another state."}, "notes": ["A learned potential took the relaxation's first steps, and DFT finished it. No distortion of lower symmetry was looked for, except any that an order of spins or orbitals brings, so the crystal may be unstable against one.", "The hull is built from a list of measured and predicted phases of these elements, in the same method. Most of those were relaxed by a learned potential and then loosely by DFT, which in a few left the potential's cell as it was.", "The energies of the metals with a U, and of O₂, F₂ and Cl₂, each have a shift that is fitted to measured formation enthalpies.", "The states at the Fermi level are averaged over about 0.1 eV.", "A label such as O1 counts that element's sites, in the structure's order.", "The formation energy is relative to Co's fitted energy, fcc Pd (ferromagnetic in r²SCAN, unlike the real metal; the moments lower that metal by about 10 meV per Pd atom) and O₂'s fitted energy.", "Our list of phases has no other structure of this formula, so none was compared.", "r²SCAN+U can choose the wrong magnetic order, or give one to a crystal that really has none."], "caution": "Some of these results are doubtful; see the notes after them.", "values": {"formation_energy_eV_per_atom": -0.684, "energy_above_hull_meV_per_atom": 99, "band_gap_eV": 0.0, "states_at_fermi_level_per_eV_per_atom": 0.49, "unenhanced_sommerfeld_coefficient_mJ_per_K2_per_mol_of_atoms": 1.14, "density_g_per_cm3": 6.71, "volume_Å3_per_atom": 9.46, "magnetic_order": "ferromagnetic", "kind_of_order_is_decided_in_this_method": true, "net_moment_μB_per_formula_unit": 1.0, "dimensions_of_bonding": 3, "is_polar": false, "nearest_neighbours_Å": {"Co–O": 1.86, "Pd–O": 1.95}, "neighbours": {"Co": "6 O (2 at 1.86, 2 at 1.88 and 2 at 1.89 Å) [CoO₆ octahedron, angles 82 to 98°]", "Pd": "6 O (2 at 1.95, 2 at 1.96 and 2 at 1.99 Å) [PdO₆ octahedron, angles 77 to 103°]", "O1": "2 Co at 1.88 and 1.89 Å and 1 Pd at 1.99 Å", "O2": "1 Co at 1.86 Å and 2 Pd at 1.95 and 1.96 Å"}, "shortest_distances_of_other_pairs_Å": {"Co–Pd": 2.96, "Co–Co": 3.43, "Pd–Pd": 3.43}, "lowest_mixture_of_other_formulas": [{"formula": "PdO2", "space_group": "Pnnm", "share_of_atoms": 0.5, "formation_energy_eV_per_atom": -0.547, "structure_is_by_analogy": true}, {"formula": "Co3O4", "space_group": "Fd-3m", "share_of_atoms": 0.389, "formation_energy_eV_per_atom": -1.309, "structure_is_from": "the Materials Project"}, {"formula": "O2", "share_of_atoms": 0.111}], "energy_above_that_mixture_meV_per_atom": 99}, "structure": {"cell": {"a": 5.177, "b": 4.516, "c": 5.174, "beta": 110.26}, "sites": [["Co", "2a", 0, 0, 0], ["Pd", "2d", 0.5, 0, 0.5], ["O", "4e", 0.1219, 0.1669, 0.3561], ["O", "4e", 0.3578, 0.6446, 0.6201]], "relaxed_in": "r²SCAN+U (U = 2.3 eV on Co)", "before_relaxation": {"source": "a calculated one from the Alexandria database", "space_group": "P2_1/c", "cell": {"a": 5.261, "b": 4.543, "c": 5.306, "beta": 109.98}, "sites": [["Co", "2a", 0, 0, 0], ["Pd", "2d", 0.5, 0, 0.5], ["O", "4e", 0.1224, 0.176, 0.3525], ["O", "4e", 0.3561, 0.6392, 0.6196]]}}, "notes_on_the_results": {"notes": ["Through its 6 O, Co shares edges with 2 Pd, and corners with 4 Co (Co–O–Co 131°) and 4 Pd. Through its 6 O, Pd shares edges with 2 Co, and corners with 4 Co and 4 Pd (Pd–O–Pd 123°).", "Occupations of the d shells' natural orbitals, out of 1 for each spin, with U = 2.3 eV on Co: Co, majority 0.99, 0.98 × 2, 0.39, 0.37 and minority 0.98, 0.93, 0.82, 0.38, 0.35.", "The electrons with a U may settle in several states, and this is the lowest that a search found in this cell.", "The crystal comes out as a metal with its U, which suits insulators: a U favours moments, and an order of charges or orbitals that would open a gap can be missed."]}, "run_times": {"relaxation_and_ground_state": ["The learned potential PET-OMat, first guess at the structure, which DFT may not use (12 atoms): 13 s on 4 vCPUs (AMD EPYC).", "r²SCAN+U single point, 15 runs (12 atoms): from 8 s (48 k-points, spin-polarised, light settings) to 31 s (72 k-points, spin-polarised) on 4 vCPUs, summing to 4.5 min.", "r²SCAN+U single point, 22 runs (spin-polarised): from 6 s (12 atoms, 252 k-points, light settings) to 2.4 min (12 atoms, 756 k-points) on 16 vCPUs, summing to 10 min.", "r²SCAN+U search for the lowest filling of the orbitals, 3 runs (12 atoms, spin-polarised, light settings): from 15 s (24 k-points) to 3.4 min (3×3×3 k-mesh) on 4 vCPUs, summing to 5.8 min.", "r²SCAN+U relaxation, 6 runs (spin-polarised): from 24 s (12 atoms, 350 k-points, 6 steps) to 2.8 min (24 atoms, 175 k-points, 12 steps) on 16 vCPUs (AMD EPYC), summing to 7.3 min.", "r²SCAN+U single point with band energies, 3 runs (12 atoms, 768 k-points, spin-polarised): from 20 s (bands at 39 k-points) to 50 s (bands at 538 k-points) on 16 vCPUs, summing to 98 s.", "Together these used 5.9 vCPU-hours."]}}